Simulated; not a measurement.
{"property": "core-level binding energies and their shifts (XPS)", "surface": "hydroxylated monoclinic HfO₂(-111), with 2.3 terminal OH and 2.3 bridging OH per nm²", "species": "What this step leaves on the surface.", "step": "Co-reactant's ligand exchange, on hydroxylated monoclinic HfO₂(-111), with 2.3 terminal OH and 2.3 bridging OH per nm²: first Hf(MeCp)₂Me(OMe) binds at O–H and loses Me as CH₄; and in this step H₂O replaces the grafted group's OMe with OH, releasing MeOH", "equation": "O–Hf(MeCp)₂(OMe)* + H₂O → O–Hf(MeCp)₂(OH)* + MeOH", "notation": "A star marks what is bound to the surface. The atoms before a grafted atom count the surface's hydrogens that its ligands have taken, and it may be bonded to more. MeCp is methylcyclopentadienyl, Me is methyl and OMe is methoxo.", "molecules": ["Hf(MeCp)₂Me(OMe), methoxo(methyl)bis(methylcyclopentadienyl)hafnium", "H₂O, water", "MeOH, methanol"], "structure_from": "r²SCAN+rVV10 in our DFT code relaxed it, after a search with a learned potential. In that functional the step's energy is -0.18 eV, where a negative one is downhill. That doesn't show that the step occurs, and the product may have lower forms.", "series": ["Core levels after a step on several surfaces: first Hf(MeCp)₂Me(OMe) binds at X–H and loses Me as CH₄; and in this step H₂O replaces the grafted group's OMe with OH, releasing MeOH, changing the surface"], "slab": "The slab was cut from the bulk crystal, with 3 trilayers, of which the lowest is held. Water was split on it, at places that were sought with the learned potential PET-MAD and ranked in r²SCAN+rVV10. Its back has the same ending, which is held too. Here its cell has 79 O, 37 Hf, 26 H and 12 C in all, on 1.31 nm², which makes 0.76 of the added species per nm². A terminal OH can lean over to bridge two Hf at almost no change of energy, so an adsorbate can move it. On the like face of ZrO₂ every OH is bridging.", "definition": "A binding energy is the energy that takes one electron out of that atom's core shell, with the other electrons relaxed and the nuclei held, as in the main line of an X-ray photoelectron spectrum (XPS). It counts from the clean face's vacuum level, with the substrate's own lines held where they are on the clean face, as spectra are aligned in practice. A measured spectrum counts from the sample's Fermi level, and so lies several eV lower, so it's the distances between the lines here, the substrate's included, that compare with one. A shift is this line less the other, so that a positive one is a higher binding energy. Its initial-state part is the change in the depth of the shell's Kohn–Sham level without a hole, and its final-state part is the rest, which is negative where the hole is better screened. Satellites, multiplets and vibrations are left out.", "method": "Plane-wave PAW DFT in VASP 6.6.1, in r²SCAN, HSE06 and PBEsol, all on that one structure, with a cutoff of 450 eV, real-space projectors, Gaussian smearing of 0.05 eV, the Γ point, and the Coulomb kernel cut off across the vacuum. The PAW files are O, Hf_sv_GW, H and C. Each energy is the difference of two self-consistent total energies, with and without the hole (ΔSCF). The hole is spherical and has no spin, and the rest of the core is frozen. The runs have no spin. The electron leaves the slab. Our own classical correction turns the thin slab, with a hole in every cell, into a thick solid with one hole. It treats the hole as a charge in a layered dielectric (after Komsa and Pasquarello, Phys. Rev. Lett. 110, 095505, 2013), whose permittivity is the slab's own answer to a field in r²SCAN. With a hole the bands' fillings are held, with few or no empty bands, so VASP's warnings of too few bands and of their order are expected. The energy is minimised until a step gains under 3 meV, or for at most 16 steps (twice, if those still gain over 30), in PBEsol from the ground state's orbitals, and then in each other functional from the last one's. That aims at the state which grows out of the ground state, though where the hole pulls an empty level down, electrons can drift into it. Charges are Bader's, from critic2, and count the hole's own. They're only a rough guide to a shift, since a hole makes its atom's basin swell, and the border between two atoms of one element moves easily. So a species' gain of Bader electrons overstates what the hole draws from the slab, most of all where its atom is bonded to the surface. A bond here is a distance within about 0.4 Å of the sum of two covalent radii.", "scale": "The calculation gives only differences, so each functional is made to match one measured line of each element, which no shift depends on: Hf 4f7/2 at 14.2 eV from the Fermi level in hafnium (as given by the X-Ray Data Booklet), with HSE06 made to match r²SCAN on HfCl4 gas instead; O 1s at 539.9 eV in H2O gas (as given by Ozaki et al., 2016); C 1s at 290.84 eV in CH4 gas (as given by Wang and Chong, 2025). ", "known_errors": "Our lab check was on OH, water and small molecules on oxides, half of them on TiO₂. r²SCAN missed 14 measured shifts between two lines of one element in one sample by 0.30 eV on average, or 11% of their mean size (HSE06 by 0.31 eV and PBEsol by 0.29 eV), and by 1.1 at most, and had the right sign in 14 of the 14 of 0.2 eV or more. It missed 4 distances between lines of unlike elements by 0.34 eV on average, or 0.16% (HSE06 by 0.26 eV and PBEsol by 0.53 eV), and by 0.5 at most. That met our own marks. It had no case like this one, with such a species on this sort of substrate, so these values' errors may be larger. A transition metal's own line in a compound is less sure: r²SCAN missed 6 measured shifts of Ti, Cr, Fe and Co between gases by 0.45 eV on average, or 18% (HSE06 by 0.30 eV). The scale of Hf is set in a metallic crystal, and carries over to other materials less well. On such scales r²SCAN's binding energies of gases were off from measurements by -0.1 to +0.1 eV for Sn, -1.2 to -0.3 eV for Ti, -1.1 to -0.3 eV for Cr, +0.3 to +0.4 eV for Fe and +0.2 to +0.9 eV for Co (at most 0.3%), and no other element was tested. A distance between such a line and another element's has that error too, and shifts between like compounds should be surer. On the molecules by which we chose the PAW files, r²SCAN's shifts differed on average from those of all-electron PySCF, whose whole core relaxes, by 0.04 eV for Hf (2%; 3 molecules; 0.25 eV in the final-state part alone), 0.03 eV for O (2%; 8 molecules; 0.05 eV in the final-state part alone) and 0.05 eV for C (1%; 10 molecules; 0.03 eV in the final-state part alone). In tests on a few insulators and semiconductors, a line moved by 0.03 eV on average and 0.16 at most with the holes twice as far apart, at the same coverage (21 holes, in PBEsol); by 0.03 eV on average and 0.10 at most with a thicker slab (9 holes, in PBEsol); by 0.01 eV on average and 0.08 at most with a finer k-mesh (15 holes, in PBEsol); by 0.03 eV on average and 0.13 at most with a cutoff of 600 eV and exact projectors (9 holes, in r²SCAN). Between our thin slabs of one compound, the distance of the substrate's own lines from each other varies by up to about 0.4 eV (0.7 in SrTiO₃). No shift of a surface species from a free molecule was checked against measurements, and such a one also has the error of the face's vacuum level. The lines are for this coverage, and include the field of the species in the other cells. In three PBEsol tests outside metals, a quarter of the coverage moved a line by 0.14 to 0.37 eV, or 14 to 27% of the species' change to the vacuum level. A line also depends on its structure: bonds 0.02 Å shorter moved one molecule's Hf 4f by 0.22 eV.", "substrate": {"about": "Its own lines are of a hole on one atom near the clean slab's middle, which is only 5 Å under its outermost atoms, moved by their initial-state shifts to the mean of that element's atoms there.", "binding_energy_eV": {"Hf 4f7/2": {"r²SCAN": 21.33, "HSE06": 21.31, "PBEsol": 20.97}, "O 1s": {"r²SCAN": 535.2, "HSE06": 535.2, "PBEsol": 535.35}}, "standard_deviation_of_those_atoms'_levels_in_r²SCAN_eV": {"Hf": 0.05, "O": 0.21}, "electronic_permittivity_in_the_slab's_middle_in_r²SCAN": 4.5, "change_of_the_vacuum_level_from_the_clean_face's_in_r²SCAN_eV": -0.82}, "lines": [{"line": "Hf 4f7/2", "atom": "Hf1", "which_is": "Hf in C12H15HfO, bonded to O and 10 C, and to O of the surface", "atoms_like_it_with_itself": 1, "bond_lengths_ang": {"O": [2.1], "C": "2.49 to 2.59", "surface O": [1.94]}, "height_over_the_clean_face's_outermost_heavy_atom_ang": 1.6, "binding_energy_eV": {"r²SCAN": 21.3, "HSE06": 21.2, "PBEsol": 21.0}, "shifts": [{"from": "the substrate's own line", "eV": {"r²SCAN": -0.03, "HSE06": -0.11, "PBEsol": 0.03}, "initial-state_part_in_r²SCAN_eV": 0.11, "final-state_part_in_r²SCAN_eV": -0.14}, {"from": "free Hf(MeCp)2Me(OMe)'s Hf bonded to O and 11 C", "eV": {"r²SCAN": 0.47, "HSE06": 0.51, "PBEsol": 0.39}, "initial-state_part_in_r²SCAN_eV": 1.35, "final-state_part_in_r²SCAN_eV": -0.88}], "in_r²SCAN": {"bader_charge_without_and_with_the_hole_e": [2.31, 2.27], "species'_gain_of_bader_electrons_with_the_hole": 0.27, "correction_for_the_hole's_images_already_included_eV": 2.85}}, {"line": "O 1s", "atom": "O2", "which_is": "O in C12H15HfO, bonded to H and Hf, and to Hf of the surface", "atoms_like_it_with_itself": 1, "bond_lengths_ang": {"H": [0.97], "Hf": [2.1], "surface Hf": [2.2]}, "hydrogen_bonds": ["donated to O, 1.97 Å from the H"], "height_over_the_clean_face's_outermost_heavy_atom_ang": 0.5, "binding_energy_eV": {"r²SCAN": 536.95, "HSE06": 536.93, "PBEsol": 536.94}, "shifts": [{"from": "the substrate's own line", "eV": {"r²SCAN": 1.74, "HSE06": 1.73, "PBEsol": 1.6}, "initial-state_part_in_r²SCAN_eV": 0.93, "final-state_part_in_r²SCAN_eV": 0.81}, {"from": "free H2O's O bonded to 2 H", "eV": {"r²SCAN": -2.95, "HSE06": -2.97, "PBEsol": -2.96}, "initial-state_part_in_r²SCAN_eV": 0.56, "final-state_part_in_r²SCAN_eV": -3.51}], "in_r²SCAN": {"bader_charge_without_and_with_the_hole_e": [-1.33, -0.88], "species'_gain_of_bader_electrons_with_the_hole": 0.21, "correction_for_the_hole's_images_already_included_eV": 2.7}}, {"line": "C 1s", "atom": "C3", "which_is": "C in C12H15HfO, bonded to H, 2 C and Hf", "atoms_like_it_with_itself": 8, "bond_lengths_ang": {"H": [1.08], "C": [1.41, 1.42], "Hf": [2.55]}, "height_over_the_clean_face's_outermost_heavy_atom_ang": 3.5, "binding_energy_eV": {"r²SCAN": 289.71, "HSE06": 289.81, "PBEsol": 289.75}, "shifts": [{"from": "free Hf(MeCp)2Me(OMe)'s C bonded to H, 2 C and Hf (the mean of 8 such atoms, at 289.80 eV in r²SCAN, which lie from 289.61 to 289.94)", "eV": {"r²SCAN": -0.09, "HSE06": -0.07, "PBEsol": -0.15}, "initial-state_part_in_r²SCAN_eV": 0.79, "final-state_part_in_r²SCAN_eV": -0.88}], "in_r²SCAN": {"bader_charge_without_and_with_the_hole_e": [-0.09, -1.29], "species'_gain_of_bader_electrons_with_the_hole": 0.15, "range_of_the_like_atoms'_initial-state_shifts_from_this_one_eV": [-0.27, 0.18], "correction_for_the_hole's_images_already_included_eV": 2.96}}, {"line": "C 1s", "atom": "C4", "which_is": "C in C12H15HfO, bonded to 3 C and Hf", "atoms_like_it_with_itself": 2, "bond_lengths_ang": {"C": [1.41, 1.42, 1.49], "Hf": [2.56]}, "height_over_the_clean_face's_outermost_heavy_atom_ang": 2.6, "binding_energy_eV": {"r²SCAN": 289.88, "HSE06": 289.99, "PBEsol": 289.95}, "shifts": [{"from": "free Hf(MeCp)2Me(OMe)'s C bonded to 3 C and Hf", "eV": {"r²SCAN": -0.12, "HSE06": -0.1, "PBEsol": -0.17}, "initial-state_part_in_r²SCAN_eV": 0.75, "final-state_part_in_r²SCAN_eV": -0.87}], "in_r²SCAN": {"bader_charge_without_and_with_the_hole_e": [-0.17, -1.26], "species'_gain_of_bader_electrons_with_the_hole": 0.15, "range_of_the_like_atoms'_initial-state_shifts_from_this_one_eV": [0.0, 0.16], "correction_for_the_hole's_images_already_included_eV": 2.92}}, {"line": "C 1s", "atom": "C5", "which_is": "C in C12H15HfO, bonded to 3 H and C", "atoms_like_it_with_itself": 2, "bond_lengths_ang": {"H": [1.09, 1.09, 1.09], "C": [1.49]}, "height_over_the_clean_face's_outermost_heavy_atom_ang": 2.9, "binding_energy_eV": {"r²SCAN": 290.34, "HSE06": 290.37, "PBEsol": 290.27}, "shifts": [{"from": "free Hf(MeCp)2Me(OMe)'s C bonded to 3 H and C", "eV": {"r²SCAN": -0.16, "HSE06": -0.13, "PBEsol": -0.23}, "initial-state_part_in_r²SCAN_eV": 0.64, "final-state_part_in_r²SCAN_eV": -0.8}], "in_r²SCAN": {"bader_charge_without_and_with_the_hole_e": [0.02, -1.1], "species'_gain_of_bader_electrons_with_the_hole": 0.12, "range_of_the_like_atoms'_initial-state_shifts_from_this_one_eV": [0.0, 0.23], "correction_for_the_hole's_images_already_included_eV": 3.0}}, {"line": "Hf 4f7/2", "atom": "Hf6", "which_is": "surface Hf bonded to 6 O, and to O of the species", "atoms_like_it_with_itself": 1, "bond_lengths_ang": {"O": [2.06, 2.08, 2.14, 2.16, 2.17, 2.32], "species O": [2.2]}, "height_over_the_clean_face's_outermost_heavy_atom_ang": -1.6, "binding_energy_eV": {"r²SCAN": 21.48, "HSE06": 21.47, "PBEsol": 21.1}, "shifts": [{"from": "the substrate's own line", "eV": {"r²SCAN": 0.15, "HSE06": 0.16, "PBEsol": 0.13}, "initial-state_part_in_r²SCAN_eV": 0.06, "final-state_part_in_r²SCAN_eV": 0.09}], "in_r²SCAN": {"bader_charge_without_and_with_the_hole_e": [2.68, 2.83], "correction_for_the_hole's_images_already_included_eV": 2.5}}, {"line": "O 1s", "atom": "O7", "which_is": "surface O bonded to Hf, and to Hf of the species", "atoms_like_it_with_itself": 1, "bond_lengths_ang": {"Hf": [2.02], "species Hf": [1.94]}, "hydrogen_bonds": ["accepted from O, 2.02 Å from the H"], "height_over_the_clean_face's_outermost_heavy_atom_ang": 0.1, "binding_energy_eV": {"r²SCAN": 534.7, "HSE06": 534.63, "PBEsol": 534.87}, "shifts": [{"from": "the substrate's own line", "eV": {"r²SCAN": -0.51, "HSE06": -0.56, "PBEsol": -0.48}, "initial-state_part_in_r²SCAN_eV": -0.46, "final-state_part_in_r²SCAN_eV": -0.05}], "in_r²SCAN": {"bader_charge_without_and_with_the_hole_e": [-1.25, -0.76], "correction_for_the_hole's_images_already_included_eV": 2.69}}], "agreement_of_the_functionals": {"shifts_whose_sign_they_agree_on": 7, "shifts_whose_sign_they_disagree_on": 0, "other_shifts_within_0.1_eV_of_zero_in_one_or_more": 2, "their_mean_span": "0.09 eV, or 13% of the shifts' mean size"}, "clean_face's_top_atoms'_binding_energies_in_r²SCAN_eV": ["O bonded to H and Hf, 0.0 Å deep: 535.96", "Hf bonded to 7 O, 1.9 Å deep: 21.28", "Hf bonded to 7 O, 2.2 Å deep: 21.59", "O bonded to H and 2 Hf, 0.6 Å deep: 536.22", "O bonded to 3 Hf, 1.3 Å deep: 534.75", "O bonded to 3 Hf, 1.2 Å deep: 535.15", "Hf bonded to 6 O, 1.9 Å deep: 21.52", "O bonded to 4 Hf, 2.8 Å deep: 535.51", "O bonded to 3 Hf, 2.0 Å deep: 534.75", "O bonded to 3 Hf, 1.7 Å deep: 535.11", "O bonded to 3 Hf, 3.2 Å deep: 535.19"], "structure": {"about": "In Å, with z along the outward normal. The atoms with lines are numbered, and the rest of the species and the slab's nearest atoms follow.", "cell_ang": [[11.87, 0.0, 0.0], [-4.945, 11.033, 0.0], [0.0, 0.0, 26.0]], "atoms": ["Hf1 0.00 0.00 0.00", "O2 1.24 1.28 -1.10", "C3 1.17 -1.21 1.92", "C4 2.20 -0.78 1.06", "C5 3.28 0.20 1.36", "Hf6 2.06 1.30 -3.14", "O7 -1.05 -0.64 -1.50", "C 2.03 -1.48 -0.17", "C 0.91 -2.33 -0.06", "C 0.35 -2.14 1.23", "H 1.03 -0.89 2.94", "H 4.21 -0.32 1.60", "H 3.02 0.82 2.22", "H 3.47 0.85 0.51", "H 2.67 -1.34 -1.03", "H 0.51 -2.99 -0.81", "H -0.51 -2.66 1.62", "C -1.38 2.15 0.20", "C -2.29 1.11 0.47", "C -3.48 0.76 -0.36", "C -1.85 0.44 1.64", "C -0.71 1.14 2.14", "C -0.41 2.17 1.24", "H -1.45 2.83 -0.64", "H -3.84 1.67 -0.86", "H -4.30 0.37 0.25", "H -3.22 0.00 -1.09", "H -2.34 -0.40 2.11", "H -0.18 0.92 3.05", "H 0.41 2.87 1.33", "H 0.97 2.21 -1.07", "O 0.97 3.29 -2.71", "Hf -0.91 -0.25 -3.48", "H -1.98 -2.42 -1.79", "O 3.31 2.90 -3.50", "O 3.08 0.37 -4.70", "O 0.29 1.39 -4.34", "O -1.85 4.23 -2.21", "O 3.83 0.50 -2.21", "O 1.17 -0.68 -3.06", "O 0.33 -4.22 -2.73", "H 5.87 2.81 -1.03", "H 4.33 1.25 -1.79", "H -1.33 5.01 -1.83", "O -4.47 3.08 -2.88", "O 3.59 -2.10 -3.30", "O -2.91 -0.79 -3.53", "O -5.26 -0.53 -2.75", "Hf -4.02 1.03 -3.48", "Hf 1.57 -2.66 -3.52", "O -2.50 -3.14 -2.18", "O -2.01 1.61 -3.29", "O -0.54 -2.22 -4.21", "O 5.06 2.83 -1.54", "Hf -0.79 3.20 -3.81"]}, "run_times": ["the ground state of a slab in VASP, in PBEsol and then r²SCAN and then HSE06, with its answer to a field (154 atoms): 5,113 s on 16 vCPUs (Intel Xeon).", "a core hole of a slab in VASP, in PBEsol and then r²SCAN and then HSE06, 7 runs (154 atoms): 1,806 to 3,577 s each on 16 vCPUs (AMD EPYC, Intel Xeon)."]}